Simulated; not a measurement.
{"formula": "Au", "space_group": "Fm-3m", "property": "electron–phonon coupling and superconductivity", "method": {"name": "Harmonic phonons and their coupling to the electrons by linear response in PBEsol, with spin–orbit coupling, and then the isotropic Eliashberg equations, with an assumed μ* of 0.13, the conventional value (arXiv:cond-mat/9604124), which we take at the phonons' root mean square energy", "program": "dft", "known_error": "In our tests on 11 heavy superconductors it gave 0.4 to 3.4 times the measured transition temperatures, and typically 0.8 times."}, "notes": ["The mesh of phonons stands for a supercell 14 Å wide. The electrons' smearing of 0.4 eV, with which the phonons were calculated, can hide a weak charge-density wave.", "A transition temperature of zero means that none was found down to 0.1 K.", "It's in PBEsol since the DFT code's linear response in r²SCAN doesn't take spin–orbit coupling."], "caution": "Some of these results are doubtful; see the notes after them.", "values": {"electron_phonon_coupling_lambda": 0.19, "most_strongly_coupled_share_of_the_zone_that_gives_half_of_lambda_percent": 41, "superconducting_temperature_K": 0.0, "superconducting_temperature_at_other_mu_star_K": {"0.10": 0, "0.16": 0}, "superconducting_temperature_anisotropic_K": 0.0, "sommerfeld_coefficient_with_phonon_enhancement_mJ_per_K2_per_mol_of_formula_units": 0.84, "states_of_both_spins_at_fermi_level_per_eV_per_atom": 0.3, "plasma_energy_eV": 8.6, "root_mean_square_fermi_speed_1e6_m_per_s": 1.27, "coupling_weighted_logarithmic_mean_phonon_energy_meV": 8.9, "coupling_weighted_root_mean_square_phonon_energy_meV": 10, "lambda_times_mean_square_phonon_energy_meV2": 20, "phonon_energy_below_which_half_of_lambda_lies_meV": 9.3, "highest_phonon_energy_meV": 19}, "measured": ["The measured resistivity is 2.21 μΩ cm, at 293 K (quoted by Wikipedia).", "The measured Sommerfeld coefficient is 0.69 mJ/K² per mole of formula units, from the low-temperature heat capacity (quoted by Khuntia et al., arXiv:1809.08096, 2018).", "A measured resistivity includes scattering by defects, and in a magnet by spins.", "A measured coefficient includes the enhancement of the electrons' mass by phonons and by spin fluctuations.", "Measured: Sommerfeld coefficient 0.749 mJ/(K²·mol of atoms) (fcc).", "Measured: Sommerfeld coefficient 0.74 mJ/(K²·mol of atoms) (low-temperature calorimetry).", "Measured: electron–phonon coupling constant 0.13 (femtosecond pump-probe reflectivity).", "Measured: plasma energy 9.03 eV.", "Measured: plasma energy 9 eV.", "Measured: plasma energy 8.6 eV (Drude model)."], "structure": {"cell": {"a": 4.124}, "sites": [["Au", "4a", 0, 0, 0]], "relaxed_in": "r²SCAN", "starting_structure": "a measured one from the Crystallography Open Database"}, "ground_state": {"method": "r²SCAN", "program": "dft", "energy_above_hull_meV_per_atom": 0, "magnetic_order": "none"}, "notes_on_the_results": {"notes": ["The values aren't for the structure given, but for the one to which it relaxes again in PBEsol without spin–orbit coupling, where its volume is 3.0% smaller.", "With an eighth of the points on the mesh for the Fermi surface, λ comes out within 1%. The full mesh's density of states is within 3% of the converged one. The phonons' own mesh wasn't refined. The phonons were calculated directly at none of the wavevectors that would double the primitive cell, so an instability there could be missed."]}, "run_times": {"this_property": ["PBEsol single point (1 atom, 8×8×8 k-mesh): 1 s on 4 vCPUs (AMD EPYC).", "PBEsol relaxation, 2 runs (1 atom): 5 s (17×17×17 k-mesh, 6 steps) and 6 s (23×23×23 k-mesh, 4 steps) on 4 vCPUs.", "PBEsol+SOC DFPT electron–phonon coupling with its ground state, Boltzmann resistivity and Eliashberg equations (1 atom, 15×15×15 k-mesh, 5×5×5 q-mesh, 40×40×40 fine k- and q-mesh): 3.9 min on 60 vCPUs (AMD EPYC).", "Together these used 3.9 vCPU-hours."]}}